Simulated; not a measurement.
{"title": "Hydrogen transfer between ligands, on α-cristobalite SiO₂(101) with 4.9 single silanols per nm²: first InMe₃ binds at O–H and loses Me as CH₄; and in this step one grafted Me takes a hydrogen from another and leaves as CH₄", "sort": "hydrogen transfer between ligands", "process": "Steps of this sort occur in a precursor's thermal decomposition, as in chemical vapour deposition. These molecules and this surface are one of many combinations that were calculated for comparison, and need not be a working process.", "equation": "O–InMe₂* → O–In(CH₂)* + CH₄", "notation": "A star marks what is bound to the surface. The atoms before a grafted atom count the surface's hydrogens that its ligands have taken, and it may be bonded to more. Me is methyl.", "surface": "α-cristobalite SiO₂(101) with 4.9 single silanols per nm², carrying the product of O–H* + InMe₃ → O–InMe₂* + CH₄. Its In atom is bonded to one O and one OH of the face's own", "molecules": ["InMe₃, trimethylindium (TMIn)", "CH₄, methane"], "series": [{"series": "on several surfaces: first InMe₃ binds at X–H and loses Me as CH₄; and in this step one grafted Me takes a hydrogen from another and leaves as CH₄", "what_changes": "the surface", "here": "α-cristobalite SiO₂(101) with 4.9 single silanols per nm²"}, {"series": "on α-cristobalite SiO₂(101) with 4.9 single silanols per nm²: first MMe₃ binds at O–H and loses Me as CH₄; and in this step one grafted Me takes a hydrogen from another and leaves as CH₄", "what_changes": "the central atom M", "here": "In"}, {"series": "on α-cristobalite SiO₂(101) with 4.9 single silanols per nm²: first InL₃ binds at O–H and loses L as HL; and in this step one grafted L takes a hydrogen from another and leaves as HL", "what_changes": "the ligand L", "here": "Me"}], "method": {"slab": "The slab was cut from the bulk crystal, with two sheets of tetrahedra. Its lowest layers are held at the bulk's places, and their cut bonds are capped with H. Its top was annealed with the learned potential PET-MAD-S 1.6, and r²SCAN+rVV10 then chose among several forms. The cell has r²SCAN+rVV10's own lattice constants. For this record DFT relaxed all but the 40 held atoms of the slab's 120 (InSi₃₂C₂H₂₁O₆₄), in a periodic cell of 12.86 by 12.86 Å at 99° (1.63 nm²) that is 25 Å high.", "dft": "Plane-wave PAW DFT in our DFT code, with a cutoff of 540 eV (around which the plane waves fade out), the Γ point alone, Gaussian smearing of 0.01 eV and a dipole correction. Each gas is one molecule in a box, at the same cutoff. Structures were converged on r²SCAN+rVV10's own forces, to 0.03 eV/Å unless a doubt says otherwise, by our optimiser, in which a learned potential only chooses the next point. Each energy is then a single point with a search for lower electronic states, magnetic ones included. The values in HSE06-D3(BJ), rev-vdW-DF2, RPBE and ωB97M-V are such single points on r²SCAN+rVV10's structures, and not those methods' own minima or saddles. RPBE has no dispersion term, so can put a state that dispersion binds, as it does a large adsorbed molecule, far too high.", "search": "Paths were searched with the potential PET-MAD (PET-MAD-S 1.6, learned from r²SCAN without spin), with D3(BJ) added. From 2 choices of reacting atoms it relaxed 311 poses with the bonds half made, tried to climb from 30 of them to saddles, and drove the bonds from 30 other starts, and found 19 paths, repeats included. A second learned potential made 145 further searches for saddles. 6 of the lowest paths were then tried in DFT. A path, or another reaction altogether, may exist.", "zero_point_terms": "They are harmonic, from the vibrations of 14 atoms at and around the reacting bonds, with all the others held. Each is for r²SCAN+rVV10's own states, and needn't suit a method whose value is between others.", "warnings": "The optimiser's points go through the program's interface for dynamics, which can warn of a trajectory's energy whenever the search jumps to an unrelated structure. A real change of electronic state at a given structure shows against its single point, and is then listed as a doubt."}, "known_errors": ["This sort of step hasn't been checked against measurements. Where 17 of our saddles' energies from the gas were set against experiments, mostly for small molecules on silicon and metals, r²SCAN+rVV10 was off by 0.38 eV on average (70% of their mean size), and too low in 16. On the same structures the error was 0.30 eV (55%) in rev-vdW-DF2, 0.28 eV (51%) in RPBE.", "In 97 random steps of this kind, searched with one potential, a second search with twice the tries found a path more than 0.1 eV lower, or one with no barrier, in 16, where barriers averaged 0.9 eV. Three slower ones hadn't ended, and neither search can find a mechanism that wasn't among its routes.", "On our structures, mostly of non-metals, VASP's single points repeated 133 of r²SCAN+rVV10's barriers to 0.008 eV on average (1% of their mean size), and 159 reaction energies to 0.012 eV (1%). A finer k-mesh moved such values by under 0.01 eV on average (under 1%), and by 0.17 eV at most.", "Energies are electronic ones, extrapolated to no smearing, with no zero-point, thermal or entropy terms and no spin–orbit coupling. They hold for this slab and coverage, and the slab's size wasn't varied for this case."], "doubts": ["Some of these results are doubtful; see the notes after them."], "reacting_bonds": {"where_the_product's_search_began": "from a CH₃ bonded to one In", "bonds_to_form": ["H115–C117"], "bonds_to_break": ["C113–H115", "In112–C117"]}, "outcome": "No path for this step was found, so the barrier is unknown. One search ended thus: “It reacted in another way first.” The surface after the step is the product that the potential put first, relaxed by DFT. The lowest product found is another.", "values": [{"quantity": "barrier", "definition": "No path was found.", "eV": null}, {"quantity": "reaction energy, with further reactions", "definition": "The energy of the products apart less that of the surface before the step. It's negative where the step releases energy. It isn't that of the equation as written, since other bonds have changed too (in the surface after the step, H101–C113 formed, and O97–H101 parted).", "eV": {"r²SCAN+rVV10": -0.05, "HSE06-D3(BJ)": 0.02, "rev-vdW-DF2": 0.01, "RPBE": -0.37, "ωB97M-V": -0.01}, "agreement": "The slab's 4 methods with dispersion lie on both sides of zero, and span 0.07 eV. RPBE, without dispersion, has the same sign as r²SCAN+rVV10.", "zero_point_term_to_add_eV": {"r²SCAN+rVV10": -0.07}}, {"quantity": "reaction energy to the lowest product found", "definition": "The same equation's energy, to the lowest product of a separate search over sites and conformers, which a learned potential proposed and DFT relaxed. No path to that product was calculated. This case's series take this value. Its route or site, before it relaxed: from a CH₃ bonded to one In. In it In112 is bonded to O98, C113 and O104; C113 is bonded to H114, H116 and In112.", "eV": {"r²SCAN+rVV10": 2.54, "HSE06-D3(BJ)": 2.59, "rev-vdW-DF2": 2.35, "RPBE": 1.92, "ωB97M-V": 2.71}, "agreement": "The slab's 4 methods with dispersion agree on the sign, and span 0.36 eV, or 14% of r²SCAN+rVV10's value. RPBE, without dispersion, has the same sign as r²SCAN+rVV10."}], "states": {"about": "All of these are r²SCAN+rVV10's, unless a key names another method. An atom's number is its place in the cell, and a bonded neighbour is any atom within about 1.3 times the sum of the covalent radii, which at a saddle can be a mere contact. Energies count from the surface before the step, with any arriving gas far away. Stiff vibrations are the harmonic ones above 1300 cm⁻¹, of the atoms around the reacting bonds alone. A slab's gap and edges are those of the whole thin slab at its k-points, surface states and underside included, so they aren't the material's own. Where a molecule has no bound empty level, its LUMO is a state of its box. The dipole is the whole cell's, and is positive where its positive end is on top.", "in_order": [{"state": "the surface before the step", "is": "a minimum", "energy_eV": 0.0, "lengths_Å": {"H115–C117": 4.31, "C113–H115": 1.09, "In112–C117": 2.14}, "bonded_neighbours_Å": {"In112": "O98 2.12, O104 2.43, C117 2.14, C113 2.14", "C113": "H116 1.09, H115 1.09, H114 1.09, In112 2.14", "H115": "C113 1.09", "C117": "H120 1.09, H118 1.09, H119 1.09, In112 2.14"}, "bader_charges_e": {"In112": 1.44, "C113": -0.38, "H115": 0.0, "C117": -0.37}, "gap_eV": {"r²SCAN+rVV10": 5.18, "HSE06-D3(BJ)": 5.9}, "band_edges_from_the_vacuum_eV": {"r²SCAN+rVV10": {"highest_filled": -6.58, "lowest_empty": -1.4}, "HSE06-D3(BJ)": {"highest_filled": -7.12, "lowest_empty": -1.22}}, "dipole_e_Å": 0.18}, {"state": "the surface after the step", "is": "a minimum", "stiff_vibrations_per_cm": [1455, 1458, 3054, 3149, 3158, 3788], "bonded_neighbours_Å": {"In112": "O97 2.05, O98 2.06, O104 2.34, C113 2.13", "C113": "H101 1.09, H116 1.09, H114 1.09, In112 2.13"}, "bader_charges_e": {"In112": 1.71, "C113": -0.36}, "gap_eV": {"r²SCAN+rVV10": 5.38, "HSE06-D3(BJ)": 6.3}, "band_edges_from_the_vacuum_eV": {"r²SCAN+rVV10": {"highest_filled": -7.33, "lowest_empty": -1.94}, "HSE06-D3(BJ)": {"highest_filled": -7.99, "lowest_empty": -1.69}}, "dipole_e_Å": 0.28, "other_bonds_since_the_reactants": "O97–In112 and H101–C113 formed, and O97–H101 parted"}, {"state": "the leaving gas", "is": "a molecule of CH₄", "lengths_Å": {"H115–C117": 1.09}, "bonded_neighbours_Å": {"H115": "C117 1.09", "C117": "H120 1.09, H115 1.09, H118 1.09, H119 1.09"}, "bader_charges_e": {"H115": 0.0, "C117": 0.02}, "homo_lumo_gap_eV": {"r²SCAN+rVV10": 9.74, "HSE06-D3(BJ)": 10.18}}]}, "structures": {"about": "Positions in Å of the reacting groups and the atoms that hold them, with the vacuum along +z. The slab is periodic in its plane, so two bonded atoms may be printed a cell apart. The minima and saddles are r²SCAN+rVV10's.", "the surface before the step": "O97 5.25 8.26 13.80; O98 1.34 11.59 13.76; H101 6.16 8.19 14.12; O104 4.72 11.39 14.09; In112 2.66 11.32 15.39; C113 2.59 9.22 15.82; H114 1.60 8.86 15.54; H115 2.76 9.02 16.87; H116 3.34 8.70 15.23; C117 2.97 13.27 16.20; H118 3.68 13.22 17.03; H119 3.37 13.92 15.42; H120 2.03 13.70 16.56", "the surface after the step": "O97 4.55 8.36 13.71; O98 1.90 10.87 13.86; H101 4.28 8.87 17.07; O104 4.93 11.53 14.20; In112 3.45 9.79 14.68; C113 3.53 9.62 16.80; H114 3.80 10.58 17.24; H116 2.56 9.31 17.18"}, "notes_on_the_results": {"doubts": ["By the surface after the step, H101–C113 formed, and O97–H101 parted too. The equation doesn't show that, and the energies include it."]}, "run_times": ["search for the lowest product with the learned potential PET-MAD and D3(BJ), 2 runs (120 to 125 atoms): 573 to 721 s each on 16 vCPUs (AMD EPYC).", "first guesses at the step's saddles with the learned potential PET-MAD and D3(BJ), 3 runs (120 to 125 atoms): 369 to 686 s each on 16 vCPUs (AMD EPYC, Intel Xeon).", "relaxations with a learned potential, and not DFT, 2 runs (115 to 120 atoms): 19 to 33 s each on one shared H100.", "checks of the proposed structures with the learned potential PET-MAD and D3(BJ), 4 runs (120 to 125 atoms): 36 to 566 s each on 8 vCPUs (AMD EPYC, Intel Xeon).", "r²SCAN+rVV10 relaxation in our DFT code, with the learned potential PET-MAD choosing the steps, 10 runs (112 to 120 atoms): 32 to 360 s each on 16 vCPUs (AMD EPYC, Intel Xeon).", "r²SCAN+rVV10 single point in our DFT code, with a search for lower electronic states, 11 runs (112 to 120 atoms): 43 to 365 s each on 16 vCPUs (AMD EPYC, AMD EPYC 9R45, Intel Xeon).", "r²SCAN+rVV10 relaxation of a molecule in our DFT code, with the learned potential PET-MAD choosing the steps, 3 runs (5 to 13 atoms): 16 to 23 s each on 8 vCPUs (AMD EPYC, Intel Xeon).", "r²SCAN+rVV10 single point of a molecule in our DFT code, with a search for lower electronic states, 3 runs (5 to 13 atoms): 23 to 26 s each on 8 vCPUs (AMD EPYC, Intel Xeon).", "search for the step's paths with the learned potential PET-MAD and D3(BJ), 2 runs (120 atoms): 6,596 to 9,083 s each on 16 vCPUs (AMD EPYC, Intel Xeon).", "searches for saddles and their ends with a learned potential, and not DFT, 6 runs (120 atoms): 14 to 316 s each on one shared H100.", "turning groups about their bonds, with no energies, 2 runs: 2 s each on 4 vCPUs (AMD EPYC, Intel Xeon).", "r²SCAN+rVV10 search for saddles and their ends in our DFT code, with the learned potential PET-MAD choosing the steps, 2 runs (120 atoms): 9,344 to 20,072 s each on 16 vCPUs (Intel Xeon).", "rev-vdW-DF2 single point in our DFT code, with a search for lower electronic states, 3 runs (115 to 120 atoms): 33 to 98 s each on 16 vCPUs (AMD EPYC, Intel Xeon).", "RPBE single point in our DFT code, with a search for lower electronic states, 3 runs (115 to 120 atoms): 34 to 36 s each on 16 vCPUs (AMD EPYC, Intel Xeon).", "HSE06-D3(BJ) single point in our DFT code, with a search for lower electronic states, 2 runs (115 atoms): 14 to 16 s each on one H100.", "ωB97M-V single point in our DFT code, with a search for lower electronic states, 2 runs (115 atoms): 31 to 37 s each on one H100.", "rev-vdW-DF2 single point of a molecule in our DFT code, with a search for lower electronic states (5 atoms): 19 s on 8 vCPUs (AMD EPYC).", "RPBE single point of a molecule in our DFT code, with a search for lower electronic states (5 atoms): 10 s on 8 vCPUs (AMD EPYC).", "HSE06-D3(BJ) single point of a molecule in our DFT code, with a search for lower electronic states (5 atoms): 17 s on 8 vCPUs (AMD EPYC).", "ωB97M-V single point of a molecule in our DFT code, with a search for lower electronic states (5 atoms): 50 s on 8 vCPUs (AMD EPYC).", "HSE06-D3(BJ) single point in our DFT code, with a search for lower electronic states (120 atoms): 17 s on one H200.", "ωB97M-V single point in our DFT code, with a search for lower electronic states (120 atoms): 31 s on one H200.", "r²SCAN+rVV10 force constants by finite differences in our DFT code, 2 runs (115 to 120 atoms): 716 to 756 s each on 16 vCPUs (AMD EPYC, Intel Xeon).", "r²SCAN+rVV10 force constants by finite differences in our DFT code (5 atoms): 90 s on 8 vCPUs (AMD EPYC)."]}